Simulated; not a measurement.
{"formula": "CdCr2O4", "space_group": "Fd-3m", "property": "the electronic and static permittivities, Born charges and optical vibrations at Γ", "method": {"name": "the dielectric response, starting from the crystal as relaxed in r²SCAN0", "program": "our DFT code", "run_in": "PBEsol+U", "as_run": ["Perturbation theory here doesn't take r²SCAN0 with spin, so the crystal was relaxed again in PBEsol+U, with a U of 2.8 eV on Cr. Its cell is then 1.3% larger, and its gap on the k-mesh is 2.08 eV."], "in_general": "Perturbation theory gives the electronic permittivity and Born charges, without dispersion corrections. Where it can't take the ground state's functional, the crystal is relaxed in another. Harmonic vibrations give the ions' part. Against measurements, r²SCAN's electronic permittivity was typically 5% off (HSE06's 2%), at worst 31% high or 66% low, and the top frequency 3%. Across 120 crystals, r²SCAN's static permittivity was typically 4% off below 20, and 21% above. Our DFT code gives the electrons' response and force constants. A repeat uses VASP. Our own scripts take slopes where VASP gives only forces or Berry phases, impose symmetry and sum rules, find the modes, and apply Gonze and Lee's formulas.", "caveats": ["In our tests on other crystals, without a U, PBEsol's electronic permittivity was typically 10% above measurement, and more at narrow gaps."]}, "notes": ["Perturbation theory here doesn't take r²SCAN0 with spin, so the crystal was relaxed again in PBEsol+U, with a U of 2.8 eV on Cr. Its cell is then 1.3% larger, and its gap on the k-mesh is 2.08 eV. In our tests on other crystals, without a U, PBEsol's electronic permittivity was typically 10% above measurement, and more at narrow gaps.", "Our DFT code calculated the response to a field and the vibrations at Γ by perturbation theory in PBEsol+U, for the relaxed crystal, in its magnetic order."], "values": {"electronic_permittivity": 5.53, "static_permittivity": 10.6, "refractive_index": 2.351, "birefringence": 0, "lowest_optical_vibration_at_Γ_in_cm⁻¹": 128, "highest_vibration_at_Γ_without_the_longitudinal_shift_in_cm⁻¹": 667, "highest_vibration_at_Γ_with_the_longitudinal_shift_in_cm⁻¹": 667}, "structure": {"origin_choice": 2, "cell": {"a": 8.567}, "sites": [["Cd", "8a", 0.125, 0.125, 0.125], ["Cr", "16d", 0.5, 0.5, 0.5], ["O", "32e", 0.2685, 0.2685, 0.2685]], "relaxed_in": "r²SCAN0", "starting_structure": "a measured one from the Crystallography Open Database"}, "notes_on_the_results": {"notes": ["Electronic permittivity ε∞, with the ions held: 5.53. Well below the gap and above the vibrations, the mean gives a refractive index of 2.351.", "Born charges in e, as means over directions: Cd +2.38, Cr +3.01 (principal values +2.28, +2.28 and +4.47), O −2.10.", "Static permittivity, with the ions free and the cell held: 10.6. Of the 5.11 that the ions add to the mean, 3.22 comes from the vibration at 465 cm⁻¹ (kinetic energy 67% O and 32% Cr), 0.91 from that at 152 cm⁻¹ (53% Cd, 31% Cr and 16% O) and 0.50 from that at 586 cm⁻¹ (84% O and 15% Cr). The polar vibrations' mean frequency, weighted by what each adds and taken over inverse squares, is 293 cm⁻¹.", "Optical vibrations at Γ, without the longitudinal shift, in cm⁻¹: 128 (×3), 152* (×3), 194 (×3), 315 (×2), 368* (×3), 401 (×3), 426 (×3), 439 (×2), 455 (×2), 465* (×3), 467, 479 (×3), 575 (×3), 586* (×3), 645, 667. Those marked * are infrared-active. The lowest one's kinetic energy is 97% Cd, and the highest one's 100% O. With the field that a long polar wave brings, the polar vibrations reach 656 cm⁻¹ at most, so the highest frequency is still the 667 of one that isn't polar."]}, "run_times": {"this_calculation": ["Our DFT code, PBEsol+U single point, 2 runs (14 atoms, spin-polarised): 10 s (4×4×4 k-mesh) and 17 s (6×6×6 k-mesh) on 4 vCPUs (Intel Xeon).", "Our DFT code, PBEsol+U relaxation (14 atoms, 4×4×4 k-mesh, spin-polarised, 4 steps): 24 s on 4 vCPUs (Intel Xeon).", "Our DFT code, PBEsol+U single point with band energies, 3 runs (14 atoms, 6×6×6 k-mesh, spin-polarised): from 29 s (bands at 33 k-points) to 31 s (bands at 17 k-points) on 4 vCPUs (Intel Xeon), summing to 89 s.", "Our DFT code, PBEsol+U DFPT Γ-point phonons, permittivity and Born charges with their ground state (14 atoms, 5×5×5 k-mesh, 6×6×6 k-mesh for the field's response in a reduced basis, spin-polarised): 4.4 min on 16 vCPUs (Intel Xeon).", "Together these used 79 vCPU-minutes."]}}